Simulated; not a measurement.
{"formula": "C7H5MgNO5", "space_group": "P2_1/c", "property": "electric field gradients and quadrupole couplings", "method": {"name": "r²SCAN+rVV10", "program": "dft", "known_error": "In our tests on 74 crystals, 83 quadrupole couplings of various elements lay typically 10% from the measured ones, and within 25% four times in five, though small ones can be far off."}, "notes": ["The gradients are for atoms at rest. Vzz is the tensor's principal value of largest size. A coupling is the size of eQVzz/h, for the isotope's tabulated quadrupole moment Q (Stone, IAEA, INDC(NDS)-0833, 2021). A site's number counts its element's sites in the structure's order.", "Our tests had no ²H, and no ¹⁴N in a molecule. Where water or a CH₃, NH₃ or NH₄ group turns, a measured coupling is an average, and can be far smaller.", "The remaining notes are on the crystal's structure and ground state.", "The gap in r²SCAN+rVV10 is typically 20 to 30% too narrow, by our tests."], "structure": {"cell": {"a": 8.795, "b": 9.82, "c": 8.519, "beta": 97.01}, "sites": [["N", "4e", 0.1275, 0.0658, 0.2896], ["H", "4e", 0.0027, 0.2374, 0.589], ["H", "4e", -0.0037, 0.5309, 0.6069], ["H", "4e", 0.2512, 0.6821, 0.066], ["H", "4e", 0.4093, 0.7148, 0.7595], ["H", "4e", 0.4574, 0.6323, 0.9099], ["Mg", "4e", 0.3583, 0.0584, 0.2074], ["C", "4e", 0.005, 0.6818, 0.0211], ["C", "4e", 0.0067, 0.5326, 0.2898], ["C", "4e", 0.1285, 0.1414, 0.4208], ["C", "4e", 0.1448, 0.6505, 0.1071], ["C", "4e", 0.1466, 0.5772, 0.2471], ["C", "4e", 0.2848, 0.1808, 0.501], ["C", "4e", 0.292, 0.5532, 0.3558], ["O", "4e", 0.2767, 0.5138, 0.493], ["O", "4e", 0.2928, 0.2518, 0.1258], ["O", "4e", 0.3852, 0.6313, 0.8115], ["O", "4e", 0.3982, 0.1407, 0.435], ["O", "4e", 0.4154, 0.5799, 0.3023]], "relaxed_in": "r²SCAN+rVV10", "starting_structure": "a measured one from the Crystallography Open Database"}, "values": {"sites": {"N": {"Vzz_1e21_V_per_m2": -8.74, "asymmetry": 0.26, "Vzz_axis": "at 59° to its shortest bond (to C)", "isotope": "14N", "quadrupole_coupling_size_MHz": 4.32, "highest_NQR_line_MHz": 3.52}, "H1": {"Vzz_1e21_V_per_m2": 2.91, "asymmetry": 0.03, "isotope": "2H", "quadrupole_coupling_size_MHz": 0.201, "highest_NQR_line_MHz": 0.152}, "H2": {"Vzz_1e21_V_per_m2": 2.84, "asymmetry": 0.03, "isotope": "2H", "quadrupole_coupling_size_MHz": 0.196, "highest_NQR_line_MHz": 0.149}, "H3": {"Vzz_1e21_V_per_m2": 2.82, "asymmetry": 0.03, "isotope": "2H", "quadrupole_coupling_size_MHz": 0.195, "highest_NQR_line_MHz": 0.148}, "H4": {"Vzz_1e21_V_per_m2": 4.07, "asymmetry": 0.12, "isotope": "2H", "quadrupole_coupling_size_MHz": 0.282, "highest_NQR_line_MHz": 0.219}, "H5": {"Vzz_1e21_V_per_m2": 3.12, "asymmetry": 0.14, "isotope": "2H", "quadrupole_coupling_size_MHz": 0.216, "highest_NQR_line_MHz": 0.169}, "Mg": {"Vzz_1e21_V_per_m2": -0.43, "asymmetry": 0.66, "isotope": "25Mg", "quadrupole_coupling_size_MHz": 2.05, "highest_NQR_line_MHz": 0.575}, "C1": {"Vzz_1e21_V_per_m2": 3.34, "asymmetry": 0.06}, "C2": {"Vzz_1e21_V_per_m2": 3.33, "asymmetry": 0.63}, "C3": {"Vzz_1e21_V_per_m2": 2.71, "asymmetry": 0.64}, "C4": {"Vzz_1e21_V_per_m2": 4.13, "asymmetry": 0.04}, "C5": {"Vzz_1e21_V_per_m2": 2.81, "asymmetry": 0.26}, "C6": {"Vzz_1e21_V_per_m2": 3.72, "asymmetry": 0.25}, "C7": {"Vzz_1e21_V_per_m2": 3.55, "asymmetry": 0.3}, "O1": {"Vzz_1e21_V_per_m2": -13.6, "asymmetry": 0.57, "isotope": "17O", "quadrupole_coupling_size_MHz": 8.41, "highest_NQR_line_MHz": 2.39}, "O2": {"Vzz_1e21_V_per_m2": -13.9, "asymmetry": 0.48, "isotope": "17O", "quadrupole_coupling_size_MHz": 8.62, "highest_NQR_line_MHz": 2.48}, "O3": {"Vzz_1e21_V_per_m2": -13.9, "asymmetry": 0.78, "isotope": "17O", "quadrupole_coupling_size_MHz": 8.6, "highest_NQR_line_MHz": 2.36}, "O4": {"Vzz_1e21_V_per_m2": -11.5, "asymmetry": 0.7, "isotope": "17O", "quadrupole_coupling_size_MHz": 7.12, "highest_NQR_line_MHz": 1.98}, "O5": {"Vzz_1e21_V_per_m2": -13.3, "asymmetry": 0.62, "isotope": "17O", "quadrupole_coupling_size_MHz": 8.24, "highest_NQR_line_MHz": 2.32}}}, "ground_state": {"method": "r²SCAN+rVV10", "program": "dft", "energy_above_hull_meV_per_atom": 166, "magnetic_order": "none"}, "notes_on_the_results": {"notes": ["By Löwdin's projections, N's p orbital along the axis of Vzz holds 1.62 electrons, and the two across it 1.17 each on average. These counts move charge from anions to cations, so they compare only between sites with like neighbours, and to about 0.03 electron. In our tests such counts followed large changes of a gradient, but not always those of about 10%."]}, "run_times": {"this_property": ["r²SCAN+rVV10 single point with electric field gradients (76 atoms, 60 k-points): 29 s on 16 vCPUs (AMD EPYC).", "r²SCAN+rVV10 single point (76 atoms, 60 k-points): 53 s on 16 vCPUs (AMD EPYC).", "Together these used 22 vCPU-minutes."]}}